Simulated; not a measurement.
{"property": "formation energy and charge levels of a defect in a 2D semiconductor or insulator", "host": "monolayer HfSe₂ (1T)", "formula": "HfSe2", "defect": "an adatom of Pd", "symbol": "Pd_ad", "series": ["Adatoms on monolayer HfSe₂, with what is put in changing", "Monolayers with Pd as an adatom, with the host changing"], "method": "Plane-wave PAW DFT in our DFT code, on a free-standing monolayer that repeats only in its plane, with no symmetry and no vibrations. r²SCAN+rVV10 made 96 rough relaxations in a cell of 36 sites at one k-point, from different sites, remade bonds, random moves and net spins, and from the lowest neutral shapes among 120 relaxations in the learned potential PET-MAD and in another. r²SCAN+rVV10 relaxed the lowest few at each charge in the main cell of 108 sites at Γ, and HSE06, which has no dispersion here, relaxed the lowest few of those, and each charge's shape at the next. r²SCAN+rVV10 also tried HSE06's lowest. rev-vdW-DF2 relaxed only r²SCAN+rVV10's lowest, or failing that HSE06's. Each of these three functionals has its own lattice, which is held. Forces were brought under 0.025 eV/Å. The charges from −2 to +2 were tried. The screened hybrid is a single point on HSE06's structure. It is r²SCAN with a share of exact exchange that follows the sheet's calculated screening, from 8% at short range to 100% at long range. Spin–orbit coupling is only in the values that name it, which are single points with any moment along the normal. Each listed charge's lowest state in the main cell was tested by our DFT code's search for lower electronic states. A charged cell is corrected to a lone defect by our own form of the dielectric-slab correction (after Komsa and others, Phys. Rev. X 4, 031044), with r²SCAN+rVV10's static polarisabilities and the far atoms' potentials.", "lab_check_and_known_error": "This kind missed its lab check for levels, sites and ionisation energies, and passed it for the type of doping. The levels were measured by tunnelling in Mo and W dichalcogenides on substrates, while these sheets are free, and are themselves uncertain by 0.1 to 0.35 eV. With spin–orbit shifts added, HSE06's one-electron levels missed 21 measured depths by 0.30 eV on average (14% of the gap, against a mark of 10%), mostly by being shallower, and ordered 87% of clearly different pairs rightly. Its charge transition levels missed 12 by 0.29 eV (15%), the screened hybrid's by 0.27 (14%), and both ordered only 55% rightly. HSE06 had the measured type of doping in 24 of 26 cases, and the site, shape or spin in 10 of 14, some of them measured on thicker crystals, and two hosts' ionisation energies missed by 3% on average. Before doubtful measurements were set aside those were 25 of 29, 10 of 15 and, for three hosts, 6%. No formation energy was checked against a measurement. In r²SCAN+rVV10, and mostly in Mo and W dichalcogenides, a cell about twice as large moved formation energies and levels by 0.02 eV on average (under 1% of the mean energy or gap), though a shallow carrier's can move by 0.2. In that functional VASP repeated 49 formation energies to 0.02 eV on average (0.7% of their mean size), and 99 levels to under 0.01 eV (0.3% of the gap). In 59 cases from across this kind, a search with three times the starts found an HSE06 state that was over 0.1 eV lower (4% of a typical gap) at 10 of 195 charges, by up to 0.85 eV, though at none in a Mo or W dichalcogenide.", "definitions": "A defect counts as named while its guests stay near their sites and no other atom leaves its own by most of a bond. Other defects of the same atoms, such as swaps, weren't searched in full. Charge transition levels are thermodynamic, between the lowest shapes and spins found at each charge, and include the weakly screened energy of charging a sheet in vacuum. Of the band gaps, only the screened hybrid's and G₀W₀'s have that energy too, so a level just beyond another method's edge (a negative depth) can be inside a free sheet's gap. The screened hybrid's depths can be a few tenths of an eV too large, as its gap is mostly wider than G₀W₀'s and lacks spin–orbit coupling. A substrate or a dielectric would narrow the gap, and make donors and acceptors shallower. A carrier spreads over the cell if its mean weight on the outer half of the atoms is over 60% of that on all. A charge that is only such a carrier isn't counted, and a method that doesn't hold a charge has no value for its levels. A defect that is positive at mid-gap acts as a donor, and one that is negative as an acceptor, while a neutral one may still be a deep trap. There two charges are given where a level lies within 0.1 eV, and a neutral defect's spread carrier counts as given up. The screening length is 2π times the in-plane polarisability. One-electron levels are Kohn–Sham eigenvalues above that method's valence band, aligned by the far atoms with no charge correction. They're among the ten bands on either side of the last filled one, less those that spread over the cell. Without spin or spin–orbit coupling each holds two electrons. HSE06's solid reservoirs have r²SCAN+rVV10's cells, which are scaled to its own minimum unless they hold layers, chains or molecules. In a limit that is rich in one of the host's elements, the monolayer sets the other's, and no further compound is considered. A method in which the monolayer is unstable against its elements has no such limits. Heights count from the bent sheet, and nearest atoms are in Å from the defect's middle, with z along the normal. Moments are Hirshfeld's. A small v is a vacancy.", "notes": ["HSE06 suits metals poorly, so its formation energies that rest on metallic Pd are less sure, though the levels don't rest on that. In HSE06, r²SCAN+rVV10 and rev-vdW-DF2 that metal has a cohesion of about 3.0, 4.4 and 4.0 eV an atom.", "At the charge -1, HSE06 didn't hold a further electron at the defect.", "At the charge -2, HSE06 didn't hold a further electron at the defect."], "host_values": {"lattice_constants_Å": {"HSE06": [3.771], "r²SCAN+rVV10": [3.755], "rev-vdW-DF2": [3.75]}, "bonds_in_HSE06_Å": {"Hf–Se": [2.68]}, "band_gap_eV": {"HSE06": 1.36, "screened hybrid": 2.06, "r²SCAN+rVV10": 0.95, "rev-vdW-DF2": 0.57, "r²SCAN+rVV10 with spin–orbit coupling": 0.78, "G₀W₀ from r²SCAN, on HSE06's structure": 2.03}, "valence_band_from_the_vacuum_eV": {"HSE06": -6.14, "screened hybrid": -6.49, "r²SCAN+rVV10": -5.9, "rev-vdW-DF2": -5.69, "r²SCAN+rVV10 with spin–orbit coupling": -5.71}, "static_screening_length_in_r²SCAN+rVV10_Å": 133.8, "formation_energy_eV_per_formula_unit": {"HSE06": -4.65, "r²SCAN+rVV10": -4.4, "rev-vdW-DF2": -3.82}}, "formation_energy_when_neutral_eV": {"from fcc Pd": {"HSE06": 0.24, "r²SCAN+rVV10": 0.8, "rev-vdW-DF2": 0.66}}, "energy_released_as_the_free_neutral_atom_joins_the_sheet_eV": {"HSE06": 2.71, "r²SCAN+rVV10": 3.63, "rev-vdW-DF2": 3.36}, "charge_with_the_Fermi_level_at_mid_gap": {"HSE06": "0", "screened hybrid": "0", "r²SCAN+rVV10": "0", "rev-vdW-DF2": "0"}, "charges_stable_within_the_gap": {"HSE06": [0], "screened hybrid": [0]}, "charge_transition_levels": [{"transition": "(+2/+1)", "caution": "Some of these results are doubtful; see the notes after them.", "from_the_vacuum_eV": {"HSE06": -6.58, "screened hybrid": -6.56}, "above_the_valence_band_eV": {"HSE06": -0.44, "screened hybrid": -0.06}, "below_the_conduction_band_eV": {"HSE06": 1.8, "screened hybrid": 2.12}, "notes_on_the_results": {"caution": ["The defect overlaps its images, so this value depends on the cell's size. At the charge +2 the carrier is lower when spread over the cell in HSE06, where a higher state that holds it is counted. At the charge +1 the carrier is lower when spread over the cell in HSE06 and r²SCAN+rVV10, where a higher state that holds it is counted."]}}, {"transition": "(+1/0)", "caution": "Some of these results are doubtful; see the notes after them.", "from_the_vacuum_eV": {"HSE06": -6.45, "screened hybrid": -6.5, "r²SCAN+rVV10": -6.35}, "above_the_valence_band_eV": {"HSE06": -0.31, "screened hybrid": -0.01, "r²SCAN+rVV10": -0.45}, "below_the_conduction_band_eV": {"HSE06": 1.67, "screened hybrid": 2.06, "r²SCAN+rVV10": 1.41}, "notes_on_the_results": {"caution": ["The defect overlaps its images, so this value depends on the cell's size. In r²SCAN+rVV10 it moves by -0.15 eV from Γ to the zone's boundary. At the charge +1 the carrier is lower when spread over the cell in HSE06 and r²SCAN+rVV10, where a higher state that holds it is counted."]}}], "agreement_of_the_methods": "HSE06, r²SCAN+rVV10 and rev-vdW-DF2 agree on the sign of the formation energy from the elements, and span 0.56 eV, or 70% of the largest. HSE06, screened hybrid, r²SCAN+rVV10 and rev-vdW-DF2 agree on its charge at mid-gap. From the vacuum, the 2 functionals' (+2/+1) levels span 0.02 eV, or 1% of HSE06's gap. From the vacuum, the 3 functionals' (+1/0) levels span 0.15 eV, or 11% of HSE06's gap.", "states": [{"charge": 2, "method": "HSE06", "net_spin_μB": 0, "structure": "One Pd lies 1.03 Å beyond the sheet's outer plane of atoms, in line with a site of Hf along the normal, with 3 Se at 2.46, 2.50 and 2.55 Å and 1 Hf at 2.65 Å.", "one_electron_levels_in_the_gap_eV": {"HSE06": ["0.20: empty, 77% on Se, 16% on Pd, 8% on Hf"]}, "charge_correction_eV": 1.77, "nearest_atoms": ["Pd 0.00 0.00 2.58", "Se 1.95 -1.12 1.58", "Se -1.98 -1.14 1.58", "Se 0.00 2.34 1.58", "Hf -0.05 0.08 -0.07"]}, {"charge": 1, "method": "HSE06", "net_spin_μB": 1, "structure": "One Pd lies 1.12 Å beyond the sheet's outer plane of atoms, in line with a site of Hf along the normal, with 3 Se at 2.49 (×2) and 2.60 Å and 1 Hf at 2.74 Å.", "largest_moments_μB": ["Pd 0.53", "Se 0.11", "Se 0.10"], "Bader_charges_e": ["Pd +0.16"], "one_electron_levels_in_the_gap_eV": {"HSE06": ["0.66: down, empty, 46% on Pd, 42% on Se, 12% on Hf"]}, "charge_correction_eV": 0.49, "nearest_atoms": ["Pd 0.00 0.00 2.69", "Se -1.93 -1.10 1.60", "Se 1.94 -1.12 1.60", "Se 0.00 2.35 1.58", "Hf 0.01 0.08 -0.05"]}, {"charge": 0, "method": "HSE06", "net_spin_μB": 0, "structure": "One Pd lies 0.55 Å beyond the sheet's outer plane of atoms, in line with a site of Se on the sheet's far side along the normal, with 3 Se at 2.46 Å and 3 Hf at 2.93 Å. The sheet bends by 0.2 Å across the cell.", "Bader_charges_e": ["Pd -0.20"], "one_electron_levels_in_the_gap_eV": {"HSE06": [], "r²SCAN+rVV10 with spin–orbit coupling": []}, "nearest_atoms": ["Pd 0.00 0.00 2.27", "Se 2.08 1.21 1.78", "Se -0.01 -2.41 1.78", "Se -2.09 1.20 1.78", "Hf 1.86 -1.08 0.29", "Hf 0.00 2.16 0.29", "Hf -1.87 -1.08 0.29", "Se 0.00 0.00 -1.30"], "next_states_found": [{"higher_by_eV": {"HSE06": 0.41}, "net_spin_μB": 0, "structure": "One Pd lies 1.04 Å beyond the sheet's outer plane of atoms, in line with a site of Hf along the normal, with 3 Se at 2.54 Å and 1 Hf at 2.56 Å."}]}], "lowest_neutral_shapes_of_the_search": [{"method": "r²SCAN+rVV10, roughly, in the small cell", "above_the_lowest_eV": 0.0, "net_spin_μB": 0, "structure": "One Pd lies 0.49 Å beyond the sheet's outer plane of atoms, in line with a site of Se on the sheet's far side along the normal, with 3 Se at 2.44 Å and 3 Hf at 2.90 Å."}, {"method": "r²SCAN+rVV10, roughly, in the small cell", "above_the_lowest_eV": 0.44, "net_spin_μB": 0, "structure": "One Pd lies 0.98 Å beyond the sheet's outer plane of atoms, in line with a site of Hf along the normal, with 3 Se at 2.51 Å and 1 Hf at 2.55 Å."}], "run_times": ["r²SCAN+rVV10 single point in our DFT code (36 atoms): 17 s on 4 vCPUs (AMD EPYC).", "r²SCAN+rVV10 rough relaxations of the search, up to eight in turn, in our DFT code, 16 runs (37 atoms): 120 to 1,158 s each on 4 vCPUs (AMD EPYC 9755).", "relaxations with a learned potential, and not DFT (37 atoms): 7 s on one shared H100.", "relaxations with the learned potential PET-MAD, and not DFT (37 atoms): 80 s on 16 vCPUs (AMD EPYC).", "r²SCAN+rVV10 single point in our DFT code, 4 runs (108 to 109 atoms): 53 to 271 s each on 16 vCPUs (AMD EPYC, AMD EPYC 9755).", "r²SCAN+rVV10 relaxation in our DFT code, 11 runs (109 atoms): 169 to 575 s each on 16 vCPUs (AMD EPYC 9755, Intel Xeon 6975P-C).", "HSE06 single point in our DFT code (108 atoms): 14 s on one H200.", "HSE06 relaxation in our DFT code, 8 runs (109 atoms): 15 to 35 s each on one H100.", "HSE06 search for a lower electronic state in our DFT code, 3 runs (109 atoms): 65 to 171 s each on one H100.", "screened hybrid single point in our DFT code (108 atoms): 35 s on one H200.", "screened hybrid single point with a search for a lower electronic state in our DFT code, 3 runs (109 atoms): 63 to 184 s each on one H100.", "rev-vdW-DF2 single point in our DFT code (108 atoms): 38 s on 16 vCPUs (AMD EPYC).", "rev-vdW-DF2 relaxation with a search for a lower electronic state in our DFT code, 3 runs (109 atoms): 173 to 722 s each on 16 vCPUs (AMD EPYC 9755, Intel Xeon 6975P-C).", "r²SCAN+rVV10 search for a lower electronic state in our DFT code, 2 runs (109 atoms): 592 to 751 s each on 16 vCPUs (AMD EPYC 9755).", "r²SCAN+rVV10 spin–orbit single point in our DFT code (108 atoms): 21 s on one H100.", "r²SCAN+rVV10 spin–orbit single point with a search for a lower electronic state in our DFT code, 2 runs (109 atoms): 36 to 56 s each on one H100."]}